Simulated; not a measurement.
{"title": "The resistivity that dilute P adds to Al", "method": "Plane-wave PAW DFT in our DFT code, at 570 eV with a Fermi–Dirac smearing of 0.1 eV. In a small cell of 64 sites, r²SCAN relaxed each defect from one or more shaken starts with no symmetry, and the lowest end was searched for lower electronic and magnetic states in each functional but LAK, which is run without spin, and only where r²SCAN finds no moment. A moment that gains under 0.01 eV is dropped. That form, and up to two within 0.2 eV of it, were then relaxed with their symmetry held in a large cell of 216 sites at the crystal's own lattice, which chose between them. The resistivity is that of a lone defect in the infinite metal, to all orders in the large cell's self-consistent potential (on 3×3×3 k-points), and is averaged over its equivalent sites and orientations. One at.% is one defect for each 100 of the crystal's atoms. PBEsol, RPBE and LAK take the same structure, scaled to their own volume of the crystal. It's the cold, dilute limit, with no phonons, clusters or Kondo effect, and with no spin–orbit coupling unless that is named.", "our tests": "In our r²SCAN tests on about ten symmetric defects in six good metals, a denser mesh or a smearing of 0.04 eV changed the resistivity by at most 2%, and a cell of half the size by at most 4% (or 5% for one very weak scatterer). On 28 impurities' places, about twice as many fresh starts of the same kinds found nothing lower by more than about 0.01 eV, but other kinds of start often did. The functionals' spread is no bound on the error. Every guest between the sites also had a separate search, which began with it in a host atom's place. That found a lower form for about one in twelve, all in compounds, and their records give that form or tell of it. About half of all the guests between the sites also had a wider search in VASP, which led to a form lower than ours for about 4% of them, so some of the rest probably have one too. Where H, B, C, N, O, F, P, S, Cl or Ar stands for a host atom, it was also searched from farther off that site. That found a lower form or pair at about one site in five, as their records say. Other guests had that search only in a few roomy hosts. About 600 of the searched sites also had a wider search in VASP, which led to a still lower form or pair at about 4% of them, so some of the rest probably have one too.", "lab check": "This method passed its lab check on elemental metals. The main method differed from the measured residual resistivities of 67 solutes and vacancies, in 12 elemental metals, by 30% on average, where our limit for passing is 35%. The 6 vacancies were off by a factor of 1.6 on average (5 too high), and the 12 solutes in cobalt by a factor of 1.6 on average (11 too low). The worst was a magnetic solute, too low by a factor of 4.9 in r²SCAN, but within a quarter in three other functionals. The main method differed from 6 less certain values, among them Ru's only two, by a factor of 2.3 on average. We found no measurement for Rh, Ir or a compound.", "host": {"formula": "Al", "structure": "fcc", "space group": "Fm-3m (225)", "a, b and c in r²SCAN, Å": [3.995, 3.995, 3.995]}, "defects": [{"defect": "P between the sites", "the added resistivity in the dilute limit, in µΩ·cm per at.%, as a mean over directions": {"r²SCAN": 4.34, "PBEsol": 3.88, "RPBE": 3.9, "LAK": 4.55}, "the methods' range, as % of their mean": 16, "that resistivity from the small cell, in r²SCAN": {"relaxed": 4.45}, "the relaxed defect, in r²SCAN": {"nearest atoms' distances from it, Å (and those of their sites in the perfect crystal)": ["1 Al at 2.23 (1.35)", "4 Al at 2.37 (2.10)", "1 Al at 2.74 (2.64)"], "largest move of a host atom, Å": 0.87, "swelling of the crystal at a fixed number of sites, Å³, from the stress": 31.8}, "search": {"starts": 3, "of which ended in this form": 2, "next lowest ends, in r²SCAN": [{"eV higher, in the small cell": 0.32, "nearest atoms": {"Al": 4}, "shortest distance, Å": 2.21}]}, "doubts": ["Some of these results are doubtful; see the notes after them."], "notes_on_the_results": {"doubts": ["A host atom has moved 0.87 Å from its site, so the name says only how the defect began, and the method is less reliable for it.", "Its r²SCAN energy of formation is about 0.5 eV lower than in the small cell, and so may not have converged."]}}, {"defect": "P on the Al site", "the added resistivity in the dilute limit, in µΩ·cm per at.%, as a mean over directions": {"r²SCAN": 2.44, "PBEsol": 1.95, "RPBE": 1.97, "LAK": 2.58}, "the methods' range, as % of their mean": 28, "that resistivity from the small cell, in r²SCAN": {"relaxed": 2.45, "with the host's atoms left on their sites": 2.43}, "the relaxed defect, in r²SCAN": {"nearest atoms' distances from it, Å (and those of their sites in the perfect crystal)": ["12 Al at 2.81 (2.83)"], "largest move of a host atom, Å": 0.01, "swelling of the crystal at a fixed number of sites, Å³, from the stress": -1.7}, "search": {"starts": 2, "of which ended in this form": 2}}], "where it sits": {"about": "Each place's energy over the lowest one's, in eV, with any host atom that it replaces returned to the crystal. Vibrations are left out, and this doesn't say how much dissolves.", "between the sites": {"r²SCAN": 1.7, "PBEsol": 1.38, "RPBE": 1.19}, "on the Al site": {"r²SCAN": 0.0, "PBEsol": 0.0, "RPBE": 0.0}}, "series": ["The resistivity of P between the sites in conductors for wiring", "The resistivity of foreign atoms between the sites of Al", "The resistivity of P in place of an atom in conductors for wiring", "The resistivity of foreign atoms on the Al site of Al"], "structures, in r²SCAN": {"crystal": {"primitive vectors, Å": [[0.0, 1.9977, 1.9977], [1.9977, 0.0, 1.9977], [1.9977, 1.9977, 0.0]], "atoms, Å": ["Al 0 0 0"], "supercell, in primitive vectors": [[6, 0, 0], [0, 6, 0], [0, 0, 6]]}, "P between the sites": {"place in the crystal, Å": [1.998, 1.998, 2.645], "nearest atoms, from there": ["P 0 0 0", "Al 0 0 2.226", "Al 0 -2.238 -0.769", "Al 2.238 0 -0.769", "Al -2.238 0 -0.769", "Al 0 2.238 -0.769", "Al 0 0 -2.739", "Al 2.003 -2.003 1.396", "Al 2.003 2.003 1.396", "Al -2.003 -2.003 1.396", "Al -2.003 2.003 1.396", "Al -2.005 -2.005 -2.682", "Al 2.005 2.005 -2.682", "Al -2.005 2.005 -2.682", "Al 2.005 -2.005 -2.682", "Al 2.194 0 3.477", "Al 0 -2.194 3.477", "Al 0 2.194 3.477", "Al -2.194 0 3.477", "Al 4.006 0 1.359", "Al 0 -4.006 1.359", "Al 0 4.006 1.359", "Al -4.006 0 1.359"]}, "P on the Al site": {"place in the crystal, Å": [0.0, 0.0, 0.0], "nearest atoms, from there": ["P 0 0 0", "Al 1.99 1.99 0", "Al -1.99 -1.99 0", "Al 1.99 0 1.99", "Al 0 -1.99 1.99", "Al -1.99 0 -1.99", "Al 0 1.99 -1.99", "Al 0 1.99 1.99", "Al -1.99 0 1.99", "Al -1.99 1.99 0", "Al 0 -1.99 -1.99", "Al 1.99 0 -1.99", "Al 1.99 -1.99 0", "Al 0 0 3.982", "Al 0 3.982 0", "Al -3.982 0 0", "Al 3.982 0 0", "Al 0 -3.982 0", "Al 0 0 -3.982"]}}, "run_times": ["r²SCAN relaxation of the perfect crystal in our DFT code (1 atoms): 3 s on 8 vCPUs (AMD EPYC).", "r²SCAN relaxations from several starts, without symmetry, in our DFT code, 2 runs (64 to 65 atoms): 141 to 163 s each on 16 vCPUs (AMD EPYC).", "r²SCAN search for lower electronic states in our DFT code, 2 runs (64 to 65 atoms): 41 to 114 s each on 16 vCPUs (AMD EPYC).", "PBEsol stresses of the perfect crystal, for its volume, in our DFT code (1 atoms): 5 s on 8 vCPUs (AMD EPYC).", "PBEsol search for lower electronic states in our DFT code, 2 runs (64 to 65 atoms): 42 to 59 s each on 16 vCPUs (AMD EPYC).", "RPBE stresses of the perfect crystal, for its volume, in our DFT code (1 atoms): 6 s on 8 vCPUs (AMD EPYC).", "RPBE search for lower electronic states in our DFT code, 2 runs (64 to 65 atoms): 50 to 95 s each on 16 vCPUs (AMD EPYC).", "r²SCAN relaxation in our DFT code, 2 runs (216 to 217 atoms): 34 to 211 s each on 16 vCPUs (AMD EPYC).", "r²SCAN residual resistivity in our DFT code, 5 runs (64 to 217 atoms): 44 to 215 s each on 16 vCPUs (AMD EPYC, Intel Xeon).", "PBEsol residual resistivity in our DFT code, 2 runs (216 to 217 atoms): 111 to 507 s each on 16 vCPUs (AMD EPYC, Intel Xeon).", "RPBE residual resistivity in our DFT code, 2 runs (216 to 217 atoms): 111 to 509 s each on 16 vCPUs (AMD EPYC, Intel Xeon).", "LAK stresses of the perfect crystal, for its volume, in our DFT code (1 atoms): 6 s on 8 vCPUs (AMD EPYC).", "LAK residual resistivity in our DFT code, 2 runs (216 to 217 atoms): 193 to 306 s each on 16 vCPUs (AMD EPYC).", "r²SCAN single point on the perfect supercell in our DFT code, 2 runs (64 to 216 atoms): 6 to 15 s each on 16 vCPUs (AMD EPYC).", "PBEsol single point on the perfect supercell in our DFT code (216 atoms): 14 s on 16 vCPUs (AMD EPYC).", "RPBE single point on the perfect supercell in our DFT code (216 atoms): 13 s on 16 vCPUs (AMD EPYC).", "r²SCAN stresses of the perfect crystal, for its volume, in our DFT code (1 atoms): 4 s on 8 vCPUs (AMD EPYC)."]}